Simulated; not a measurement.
{"material": "amorphous SiO₂/largely crystalline HfO₂ with an oxide layer of 50% La and 50% U", "family": "dipole layers between amorphous silica and largely crystalline hafnia", "design": {"dopant": "U", "codopant": "La", "share": 50}, "added_cations_1e14_per_cm2": {"La": 3.63, "U": 3.63}, "method": "Learned potentials made this structure. NEP89 quenched the two films, and PET-MAD relaxed them, and then, with every mass set to 25 u, melted the middle of the stack at 5000 K, held it at 3200 K for 4.5 ps, cooled it to 1400 K in 9 ps and then to 100 K, and relaxed it. r²SCAN at 500 eV (PAW, Γ point, dipole correction) then relaxed it for up to 12 steps, towards 0.12 eV/Å. Atoms tagged 0 stayed where the potentials put them, and those tagged 2 moved as one body. The undoped stacks' and crystalline oxides' values were calculated beforehand in the DFT code, with the same PAW files. A threshold shift is the vacuum step of a blank, which is the same stack with a layer of HfO₂, less this stack's.", "check_against_measurements": "This method missed its check: for six elements, differences between mean shifts were 0.32 V off, where 0.25 was allowed and predicting no change gives 0.44. That supports a large change's direction, and not its size. The other quantities are unchecked. No measured shift was compared for U.", "limits": "There is no silicon channel, gate metal or fixed charge, and the layer was put at the interface by hand. The potentials have no explicit long-range electrostatics. PET-MAD's energies favour large dipoles more than r²SCAN's do, so it probably exaggerates differences between layers. The slab's free faces can set its gap. The melt's height is fixed by an assumed volume for each oxide, which the added thickness mostly repeats.", "note": "This is one small glass. Its step scatters from glass to glass by 0.6 to 1.2 V, depending on the layer, so only the mean of many is a prediction. A state's shares are as the DFT code divides it among the atoms, and another division would give other shares.", "zero_of_the_shifts": "The blank only adds HfO₂ to HfO₂, which should shift nothing, yet its vacuum step lies 0.26 ± 0.05 V from that of the stack with no layer, for an unknown cause. So the zero of these shifts is unsure by about that much, and those from the blank were mostly more negative than the measured ones.", "threshold_shift_of_all_cells_V": {"mean": -0.339, "standard_error": 0.064, "cells": 125, "mean_from_the_stack_with_no_layer": -0.081}, "r2SCAN": {"vacuum_step_hafnia_less_silica_eV": -0.156, "slab_gap_eV": 1.074, "highest_filled_state_shares": {"O": 0.95, "Si": 0.0, "Hf": 0.05, "La": 0.0, "U": 0.0}, "lowest_empty_state_shares": {"O": 0.09, "Si": 0.0, "Hf": 0.0, "La": 0.0, "U": 0.91}, "threshold_shift_V": -1.183, "largest_force_left_eV_per_angstrom": 0.039, "dopants": {"La": {"effective_coordination_number": 4.94, "oxygen_bond_angstrom": 2.416, "share_of_its_oxygens_on_Si": 0.53, "share_of_its_oxygens_on_Hf": 0.42}, "U": {"effective_coordination_number": 3.95, "oxygen_bond_angstrom": 1.982, "share_of_its_oxygens_on_Si": 0.33, "share_of_its_oxygens_on_Hf": 0.5}}, "Si_O_Si_bridges": 38, "oxygens_on_one_Si": 20, "O_O_bonds": 0}, "structure_from_the_learned_potentials": {"cell_angstrom": [10.5, 10.5, 31.0], "elements": "O Si O O O O Si O O O Si O O O Si O O Si O Si O Si O O O Si O Si Si O Si Si O O O O Si O O O O O Si O O O O O Si Si Si Si O O O O O O O O Si O O Si Si Si O O Si O Si O Hf O O O Hf Hf Hf O O O Hf Hf O O O Hf Hf O O Hf O O O O Hf O O Hf Hf Hf O O O O O O Hf O Hf O O O O O Hf O Hf Hf O Hf O Hf O O O O O O Hf O Hf O O O O O Hf Hf O O O O O O La O O O O O La O O O O U O U O U O O O U O La La O", "tags": "10101111011001011011101010001011110111000010000100101010010000010110110022222221112212211212111112211222112221112121212121212121221122121211121111111111111111111111111111", "positions_angstrom": [[8.505, 4.802, 12.947], [9.276, 6.598, 9.19], [1.525, 10.395, 10.951], [2.996, 5.014, 5.473], [8.345, 3.274, 10.79], [5.636, 9.936, 12.946], [2.848, 8.06, 14.667], [10.333, 3.879, 16.363], [1.563, 6.036, 7.204], [8.651, 6.048, 10.6], [0.295, 2.411, 16.803], [9.256, 2.443, 7.758], [2.486, 1.594, 9.198], [5.668, 3.905, 14.917], [8.118, 1.306, 7.647], [9.48, 0.926, 10.506], [8.114, 9.608, 13.998], [5.619, 5.34, 8.744], [4.126, 0.875, 11.234], [2.944, 0.412, 10.242], [10.268, 0.647, 12.941], [3.418, 9.474, 7.727], [2.609, 4.811, 17.066], [8.483, 7.932, 8.672], [1.859, 3.706, 19.388], [4.455, 5.193, 6.176], [5.246, 6.572, 5.814], [1.819, 4.564, 6.541], [6.06, 2.35, 14.575], [4.248, 5.209, 7.834], [2.742, 3.495, 17.966], [1.207, 3.717, 10.574], [9.273, 8.605, 11.664], [0.14, 4.724, 11.331], [0.328, 7.123, 9.137], [2.133, 8.38, 16.1], [0.312, 0.917, 11.474], [2.726, 4.231, 10.764], [0.644, 3.569, 9.045], [4.739, 2.2, 7.89], [10.146, 8.079, 6.762], [4.772, 8.794, 7.151], [5.436, 0.845, 12.191], [6.522, 4.073, 8.225], [7.016, 1.912, 6.613], [3.622, 9.763, 9.33], [6.17, 6.789, 8.272], [6.976, 0.96, 11.5], [5.922, 2.996, 7.134], [5.887, 7.631, 6.899], [8.033, 1.68, 10.48], [8.675, 8.676, 7.246], [1.878, 2.257, 17.194], [8.685, 10.321, 7.295], [1.048, 2.349, 11.399], [0.257, 4.085, 6.438], [2.465, 3.141, 7.062], [0.09, 1.252, 15.721], [2.119, 8.528, 7.58], [7.323, 1.287, 9.061], [10.026, 3.853, 7.891], [3.101, 0.407, 6.994], [5.366, 3.873, 5.874], [8.566, 6.042, 14.061], [0.922, 7.451, 7.643], [8.989, 4.651, 11.428], [2.903, 6.788, 11.12], [9.201, 5.213, 8.291], [3.758, 5.462, 11.164], [5.13, 5.289, 10.271], [3.167, 1.871, 7.742], [7.318, 8.254, 6.408], [9.728, 2.426, 23.997], [8.373, 9.43, 25.458], [3.122, 5.926, 25.468], [8.372, 5.925, 25.459], [9.741, 5.925, 23.99], [7.071, 4.173, 25.097], [9.74, 9.427, 23.989], [9.558, 5.965, 21.785], [1.428, 7.83, 19.724], [4.192, 9.413, 21.821], [1.826, 7.676, 25.098], [7.078, 7.676, 25.089], [1.756, 5.812, 21.24], [8.314, 0.69, 23.507], [5.923, 2.428, 25.526], [0.224, 2.369, 20.22], [8.159, 7.636, 21.471], [3.064, 4.168, 23.516], [7.06, 9.185, 18.074], [1.818, 0.678, 25.105], [4.145, 2.739, 18.166], [1.668, 9.404, 21.687], [9.624, 4.255, 19.811], [9.966, 6.025, 17.966], [2.835, 0.599, 21.424], [0.67, 2.426, 25.527], [5.593, 4.174, 23.713], [5.237, 2.362, 19.815], [2.968, 4.186, 21.346], [4.488, 5.926, 23.995], [0.345, 4.174, 23.714], [5.933, 5.931, 25.517], [4.21, 7.642, 19.725], [9.576, 2.636, 21.837], [3.077, 7.678, 23.513], [5.592, 0.68, 23.713], [4.476, 2.427, 24.004], [1.756, 2.472, 21.58], [0.138, 9.399, 20.3], [4.227, 6.048, 21.883], [5.934, 9.425, 25.519], [7.684, 2.196, 14.3], [5.603, 7.678, 23.701], [7.012, 5.844, 21.553], [7.071, 0.679, 25.096], [7.065, 5.69, 18.757], [4.488, 9.428, 23.997], [9.057, 0.842, 14.514], [3.114, 2.429, 25.486], [2.926, 7.738, 21.332], [8.315, 4.167, 23.508], [5.573, 6.147, 20.18], [0.681, 5.93, 25.521], [10.248, 9.735, 18.178], [3.122, 9.429, 25.469], [4.298, 2.353, 21.684], [0.344, 0.68, 23.714], [3.063, 0.69, 23.518], [5.394, 9.472, 19.36], [4.445, 9.498, 17.574], [1.82, 4.173, 25.104], [8.365, 2.428, 25.476], [9.381, 7.709, 19.891], [0.355, 7.677, 23.704], [6.931, 3.229, 20.4], [8.328, 7.678, 23.504], [8.264, 4.168, 21.41], [0.167, 6.156, 20.002], [9.44, 9.212, 21.908], [0.68, 9.423, 25.52], [5.548, 6.325, 16.192], [6.49, 0.803, 19.254], [10.054, 6.692, 13.906], [7.485, 3.195, 17.36], [2.306, 10.21, 17.638], [3.987, 0.499, 19.754], [5.31, 2.133, 13.124], [1.335, 0.619, 19.848], [6.537, 8.186, 20.517], [4.483, 8.097, 14.6], [0.959, 7.626, 12.03], [2.101, 8.818, 13.483], [5.558, 1.19, 15.556], [2.7, 6.396, 14.492], [9.96, 2.099, 18.184], [5.02, 5.859, 14.541], [7.201, 6.91, 13.69], [8.442, 0.263, 18.307], [6.472, 8.235, 10.87], [7.436, 8.829, 12.266], [9.203, 0.583, 20.108], [4.464, 5.32, 12.702], [8.403, 5.584, 15.608], [8.467, 4.704, 17.63], [4.486, 4.424, 20.007], [0.958, 6.054, 16.032], [6.017, 9.515, 15.828], [8.162, 0.27, 16.344]]}, "structure_after_r2SCAN": {"cell_angstrom": [10.5, 10.5, 31.0], "elements": "O Si O O O O Si O O O Si O O O Si O O Si O Si O Si O O O Si O Si Si O Si Si O O O O Si O O O O O Si O O O O O Si Si Si Si O O O O O O O O Si O O Si Si Si O O Si O Si O Hf O O O Hf Hf Hf O O O Hf Hf O O O Hf Hf O O Hf O O O O Hf O O Hf Hf Hf O O O O O O Hf O Hf O O O O O Hf O Hf Hf O Hf O Hf O O O O O O Hf O Hf O O O O O Hf Hf O O O O O O La O O O O O La O O O O U O U O U O O O U O La La O", "tags": "10101111011001011011101010001011110111000010000100101010010000010110110022222221112212211212111112211222112221112121212121212121221122121211121111111111111111111111111111", "positions_angstrom": [[8.521, 4.809, 12.949], [9.276, 6.598, 9.19], [1.523, 10.41, 10.935], [2.996, 5.014, 5.473], [8.346, 3.286, 10.787], [5.66, 9.995, 12.974], [2.906, 8.125, 14.603], [10.434, 3.917, 16.248], [1.563, 6.036, 7.204], [8.644, 6.049, 10.592], [0.386, 2.461, 16.747], [9.256, 2.443, 7.758], [2.486, 1.594, 9.198], [5.746, 3.974, 14.87], [8.118, 1.306, 7.647], [9.499, 0.956, 10.479], [8.174, 9.609, 14.008], [5.619, 5.34, 8.744], [4.131, 0.889, 11.235], [2.951, 0.416, 10.243], [10.275, 0.65, 12.922], [3.418, 9.474, 7.727], [2.687, 4.863, 16.975], [8.483, 7.932, 8.672], [1.976, 3.794, 19.332], [4.455, 5.193, 6.176], [5.246, 6.572, 5.814], [1.819, 4.564, 6.541], [6.108, 2.406, 14.53], [4.248, 5.209, 7.834], [2.839, 3.567, 17.907], [1.209, 3.731, 10.574], [9.253, 8.623, 11.604], [0.14, 4.739, 11.324], [0.328, 7.123, 9.137], [2.206, 8.467, 16.033], [0.318, 0.936, 11.459], [2.73, 4.242, 10.756], [0.644, 3.569, 9.045], [4.739, 2.2, 7.89], [10.146, 8.079, 6.762], [4.772, 8.794, 7.151], [5.449, 0.884, 12.184], [6.522, 4.073, 8.225], [7.016, 1.912, 6.613], [3.622, 9.763, 9.33], [6.17, 6.789, 8.272], [6.988, 0.964, 11.489], [5.922, 2.996, 7.134], [5.887, 7.631, 6.899], [8.044, 1.691, 10.475], [8.675, 8.676, 7.246], [1.964, 2.311, 17.161], [8.685, 10.321, 7.295], [1.057, 2.368, 11.408], [0.257, 4.085, 6.438], [2.465, 3.141, 7.062], [0.161, 1.281, 15.691], [2.119, 8.528, 7.58], [7.323, 1.287, 9.061], [10.026, 3.853, 7.891], [3.101, 0.407, 6.994], [5.366, 3.873, 5.874], [8.582, 6.042, 14.07], [0.922, 7.451, 7.643], [8.991, 4.662, 11.428], [2.911, 6.798, 11.115], [9.201, 5.213, 8.291], [3.762, 5.471, 11.165], [5.129, 5.292, 10.265], [3.167, 1.871, 7.742], [7.318, 8.254, 6.408], [9.87, 2.493, 23.959], [8.515, 9.497, 25.42], [3.265, 5.993, 25.43], [8.515, 5.992, 25.421], [9.883, 5.992, 23.953], [7.214, 4.24, 25.059], [9.883, 9.494, 23.951], [9.695, 6.028, 21.745], [1.557, 7.914, 19.682], [4.338, 9.483, 21.73], [1.968, 7.742, 25.06], [7.22, 7.743, 25.051], [1.89, 5.883, 21.192], [8.457, 0.757, 23.469], [6.065, 2.495, 25.488], [0.36, 2.447, 20.186], [8.293, 7.694, 21.444], [3.207, 4.235, 23.478], [7.158, 9.267, 18.082], [1.96, 0.745, 25.067], [4.254, 2.834, 18.106], [1.8, 9.476, 21.65], [9.735, 4.328, 19.776], [10.09, 6.038, 17.929], [2.956, 0.678, 21.394], [0.813, 2.493, 25.489], [5.736, 4.241, 23.675], [5.346, 2.458, 19.769], [3.105, 4.262, 21.321], [4.631, 5.993, 23.957], [0.487, 4.24, 23.676], [6.075, 5.998, 25.479], [4.338, 7.69, 19.682], [9.716, 2.703, 21.791], [3.219, 7.745, 23.475], [5.735, 0.747, 23.675], [4.618, 2.494, 23.966], [1.887, 2.551, 21.532], [0.254, 9.461, 20.286], [4.364, 6.121, 21.836], [6.076, 9.492, 25.481], [7.726, 2.215, 14.249], [5.746, 7.745, 23.663], [7.152, 5.906, 21.508], [7.214, 0.746, 25.058], [7.173, 5.705, 18.69], [4.63, 9.495, 23.959], [9.094, 0.865, 14.521], [3.256, 2.496, 25.448], [3.052, 7.805, 21.296], [8.458, 4.234, 23.471], [5.706, 6.208, 20.157], [0.824, 5.997, 25.484], [10.266, 9.815, 18.137], [3.264, 9.496, 25.431], [4.428, 2.434, 21.636], [0.487, 0.747, 23.676], [3.206, 0.757, 23.48], [5.474, 9.531, 19.395], [4.526, 9.556, 17.588], [1.962, 4.24, 25.066], [8.507, 2.495, 25.438], [9.512, 7.766, 19.853], [0.497, 7.744, 23.666], [7.057, 3.296, 20.367], [8.47, 7.745, 23.466], [8.395, 4.228, 21.388], [0.293, 6.217, 19.97], [9.558, 9.284, 21.863], [0.823, 9.49, 25.482], [5.557, 6.346, 16.156], [6.617, 0.869, 19.259], [10.046, 6.732, 13.879], [7.541, 3.236, 17.33], [2.39, 10.264, 17.618], [4.102, 0.602, 19.718], [5.342, 2.199, 13.083], [1.441, 0.683, 19.806], [6.665, 8.244, 20.494], [4.549, 8.128, 14.563], [0.958, 7.661, 12.024], [2.17, 8.876, 13.41], [5.58, 1.271, 15.523], [2.749, 6.464, 14.42], [10.029, 2.234, 18.13], [5.045, 5.898, 14.504], [7.199, 6.902, 13.711], [8.504, 0.363, 18.306], [6.482, 8.214, 10.931], [7.44, 8.842, 12.305], [9.317, 0.668, 20.074], [4.476, 5.303, 12.687], [8.464, 5.584, 15.619], [8.596, 4.689, 17.635], [4.613, 4.488, 19.972], [1.003, 6.09, 15.976], [6.072, 9.597, 15.848], [8.19, 0.354, 16.324]]}, "run_times": ["melt and quench of 2 cells with the learned potential PET-MAD, 64 runs (170 atoms): 2,102 to 7,234 s each on 4 vCPUs (AMD EPYC, Intel Xeon).", "r²SCAN relaxation, 128 runs (170 atoms): 391 to 4,549 s each on 16 vCPUs (AMD EPYC, Intel Xeon).", "HSE06 single point, 4 runs (170 atoms): 601 to 2,364 s each on 16 vCPUs (AMD EPYC, Intel Xeon)."]}